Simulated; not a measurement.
{"formula": "Ag9Au2Sn", "space_group": "P4/mmm", "property": "Bader charges", "method": {"name": "r²SCAN, with Bader's analysis of the density", "program": "our DFT code", "known_error": "In our tests on over 100 crystals, our DFT code's and VASP's mean charges of an element differed by 0.01 e in the median, and by about 0.3 e at most, in perchlorates, where our DFT code's match a calculation with all the electrons."}, "notes": ["Sites are numbered by element in the order of the structure's list, and are given only where an element's atoms differ by 0.05 e or more.", "A Bader charge is not an oxidation state: in a salt it's usually smaller, and in an alloy it also counts how the atoms share the space.", "Our own script averages the atoms' charges, and gives any maximum of the density on a bond between two like atoms of a non-metal or metalloid to those atoms.", "Electrons between the atoms, as in an electride, count as an atom's unless the density has a maximum there.", "The values leave out spin–orbit coupling."], "structure": {"cell": {"a": 4.17, "c": 12.297}, "sites": [["Ag", "1a", 0, 0, 0], ["Ag", "2e", 0, 0.5, 0.5], ["Ag", "2g", 0, 0, 0.3367], ["Ag", "4i", 0, 0.5, 0.1731], ["Au", "2h", 0.5, 0.5, 0.3376], ["Sn", "1c", 0.5, 0.5, 0]], "relaxed_in": "r²SCAN", "starting_structure": "a calculated one from the Alexandria database"}, "values": {"mean_charges_e": {"Ag": 0.05, "Au": -0.37, "Sn": 0.31}, "charges_of_unlike_sites_e": {"Ag1": -0.1, "Ag2": 0.12, "Ag3": 0.11, "Ag4": 0.02}, "mean_basin_volumes_Å3": {"Ag": 17.1, "Au": 20.1, "Sn": 20.1}}, "ground_state": {"method": "r²SCAN", "program": "our DFT code", "energy_above_hull_meV_per_atom": 24, "magnetic_order": "none"}, "run_times": {"this_property": ["Our DFT code, r²SCAN single point with Bader charges (12 atoms, 392 k-points): 28 s on 4 vCPUs (AMD EPYC)."]}}